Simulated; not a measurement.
{"formula": "ZnNiPdF6", "space_group": "P-31c", "property": "relaxed structure and formation energy", "method": {"name": "r²SCAN+U (U = 2.4 eV on Ni)", "program": "dft", "known_error": "On oxides and halides with a U in our tests, it missed measured formation enthalpies by 0.03 eV per atom and volumes by 1% on average. Its competing phases and elements may have used any of our builds. Put on one zero, their energies agreed within 0.13 meV per atom in nine of ten, but about one magnetic run in fifty ended in another state."}, "notes": ["A learned potential took the relaxation's first steps, and DFT finished it. No distortion of lower symmetry was looked for, except any that an order of spins or orbitals brings, so the crystal may be unstable against one.", "The hull is built from a list of measured and predicted phases of these elements, in the same method. Most of those were relaxed by a learned potential and then loosely by DFT, which in a few left the potential's cell as it was.", "The energies of the metals with a U, and of O₂, F₂ and Cl₂, each have a shift that is fitted to measured formation enthalpies.", "In our tests on fluorides of Cr and Co, the method favoured the metal's higher valence by about 0.2 eV per metal atom, which bears on the energy above the hull.", "Through its 6 F, Zn shares edges with 3 Ni, and corners with 6 Pd. Through its 6 F, Ni shares edges with 3 Zn, and corners with 6 Pd. Through its 6 F, Pd shares corners with 6 Zn and 6 Ni.", "Our list of phases has no other structure of this formula, so none was compared.", "r²SCAN+U can choose the wrong magnetic order, or give one to a crystal that really has none."], "caution": "Some of these results are doubtful; see the notes after them.", "values": {"formation_energy_eV_per_atom": -2.095, "energy_above_hull_meV_per_atom": 18, "band_gap_eV": 2.02, "gap_is_direct": false, "least_direct_gap_eV": 2.45, "density_g_per_cm3": 5.26, "volume_Å3_per_atom": 12.08, "magnetic_order": "ferrimagnetic", "kind_of_order_is_decided_in_this_method": true, "net_moment_μB_per_formula_unit": 0.0, "dimensions_of_bonding": 3, "is_polar": false, "nearest_neighbours_Å": {"Ni–F": 2.0, "Zn–F": 2.03, "Pd–F": 2.19}, "neighbours": {"Zn": "6 F at 2.03 Å [ZnF₆ octahedron, angles 82 to 95°]", "Ni": "6 F at 2.00 Å [NiF₆ octahedron, angles 84 to 94°]", "Pd": "6 F at 2.19 Å [PdF₆ octahedron]", "F": "1 Ni at 2.00 Å, 1 Zn at 2.03 Å and 1 Pd at 2.19 Å"}, "shortest_distances_of_other_pairs_Å": {"Zn–Ni": 3.01, "Zn–Pd": 3.79, "Ni–Pd": 3.79}, "lowest_mixture_of_other_formulas": [{"formula": "NiF2", "space_group": "P4_2/mnm", "share_of_atoms": 0.333, "formation_energy_eV_per_atom": -2.309, "structure_is_from": "the Materials Project"}, {"formula": "PdF2", "space_group": "Pa-3", "share_of_atoms": 0.333, "formation_energy_eV_per_atom": -1.426, "structure_is_from": "the Materials Project"}, {"formula": "ZnF2", "space_group": "P4_2/mnm", "share_of_atoms": 0.333, "formation_energy_eV_per_atom": -2.605, "structure_is_from": "the Materials Project"}], "energy_above_that_mixture_meV_per_atom": 18}, "structure": {"cell": {"a": 5.217, "c": 9.224}, "sites": [["Zn", "2c", "1/3", "2/3", 0.25], ["Ni", "2d", "2/3", "1/3", 0.25], ["Pd", "2b", 0, 0, 0], ["F", "12i", 0.004, 0.3498, 0.6336]], "relaxed_in": "r²SCAN+U (U = 2.4 eV on Ni)", "before_relaxation": {"source": "a calculated one from the Alexandria database", "space_group": "P-31c", "cell": {"a": 5.317, "c": 9.27}, "sites": [["Zn", "2c", "1/3", "2/3", 0.25], ["Ni", "2d", "2/3", "1/3", 0.25], ["Pd", "2b", 0, 0, 0], ["F", "12i", 0.0039, 0.3509, 0.6331]]}}, "notes_on_the_results": {"notes": ["The formation energy is relative to hcp Zn, Ni's fitted energy, fcc Pd (ferromagnetic in r²SCAN, unlike the real metal; the moments lower that metal by about 10 meV per Pd atom) and F₂'s fitted energy.", "The PdF₂ in the mixture lies 2 meV per atom below its usual form, which is in space group P4_2/mnm (COD 2310524).", "Occupations of the d shells' natural orbitals, out of 1 for each spin, with U = 2.4 eV on Ni: Ni, majority 1.00 × 3, 0.99 × 2 and minority 1.00 × 3, 0.11 × 2.", "The band gap runs from the top of the valence bands at Γ in the spin of the negative moments to the bottom of the conduction bands at M in the other. The least direct gap within one spin lies at M.", "The crystal has moments on Pd, which has no U, and in our tests on such compounds the gap in r²SCAN+U was typically a third of HSE06's."]}, "run_times": {"relaxation_and_ground_state": ["The learned potential PET-OMat, first guess at the structure, which DFT may not use (18 atoms): 8 s on 4 vCPUs (Intel Xeon).", "r²SCAN+U single point, 7 runs (18 atoms, 48 k-points): from 10 s (light settings) to 19 s (spin-polarised, light settings) on 4 vCPUs (AMD EPYC), summing to 1.7 min.", "r²SCAN+U single point, 5 runs (spin-polarised): from 11 s (36 atoms, 24 k-points, light settings) to 15 s (18 atoms, 196 k-points) on 16 vCPUs (AMD EPYC), summing to 61 s.", "r²SCAN+U relaxation, 2 runs (18 atoms, 48 k-points, spin-polarised): 11 s (7 steps) and 13 s (6 steps) on 16 vCPUs (AMD EPYC).", "r²SCAN+U single point with band energies, 2 runs (18 atoms, 196 k-points, spin-polarised): 13 s (bands at 22 k-points) and 17 s (bands at 52 k-points) on 16 vCPUs (AMD EPYC).", "Together these used 38 vCPU-minutes."]}}